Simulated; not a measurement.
{"formula": "ZnO", "space_group": "P6_3mc", "property": "sound speeds, the Debye temperature, and rough estimates of the thermal conductivity", "method": {"name": "Christoffel's equation for sound, starting from the crystal as relaxed in optB86b-vdW", "program": "VASP 6.6.1", "run_in": "optB86b-vdW", "by_quantity": ["Debye temperature, longitudinal speed of sound, transverse speed of sound: optB86b-vdW, from the elastic constants"], "in_general": "The elastic constants, from strained cells in the ground state's own method, give the speeds and the Debye temperature. Cahill's model gives the conductivity of a glass, and Slack's formula a rough one for the crystal, with no scattering calculated and the anharmonicity guessed from Poisson's ratio. In our test on 51 measured crystals, with r²SCAN's elastic constants, Slack's was typically off by a factor of 2.6, either way. The ground state's own program gives the stresses. Our own scripts fit the elastic constants to them, and apply the published formulas."}, "values": {"longitudinal_sound_speed_of_a_polycrystal_in_km/s": 5.83, "shear_sound_speed_of_a_polycrystal_in_km/s": 2.66, "Debye_mean_of_the_sound_speeds_in_km/s": 2.99, "highest_sound_speed_in_any_direction_in_km/s": 6.1, "lowest_sound_speed_in_any_direction_in_km/s": 2.5, "acoustic_impedance_of_a_polycrystal_in_MRayl": 32.8, "Debye_temperature_from_the_elastic_constants_in_K": 388, "least_lattice_thermal_conductivity_at_300_K_by_Cahill's_model_in_W/(m_K)": 1.02, "lattice_thermal_conductivity_at_300_K_by_Slack's_formula_in_W/(m_K)": 4.1}, "structure": {"cell": {"a": 3.251, "c": 5.254}, "sites": [["Zn", "2b", "1/3", "2/3", 0], ["O", "2b", "1/3", "2/3", 0.3786]], "relaxed_in": "optB86b-vdW", "starting_structure": "a measured one from the Crystallography Open Database"}, "notes_on_the_results": {"notes": ["Sound, from the elastic constants by VASP's optB86b-vdW: in a polycrystal 5.83 km/s lengthwise and 2.66 in shear, from a bulk modulus of 138 GPa, a shear modulus of 39.7 GPa and a density of 5.62 g/cm³. Its acoustic impedance is 32.8 MRayl.", "The three waves' speeds in km/s are 5.88, 2.61 and 2.50 along a; 6.10, 2.50 and 2.50 along c. Over all directions they range from 2.50 to 6.10.", "Debye temperature: 388 K, from a mean speed of 2.99 km/s, which is over the single crystal's directions and weights the slowest waves most.", "Cahill's model gives 1.02 W/(m K) at 300 K for the conductivity that its lattice would have as a glass, which is roughly the least that it could have.", "Slack's formula gives 4.1 W/(m K) at 300 K, for 4 atoms in the primitive cell and a Grüneisen parameter of 2.30, which is only guessed from Poisson's ratio, 0.37. No scattering of phonons was calculated."]}, "run_times": {"this_calculation": ["The learned potential PET-OMat, finite-difference Hessian to precondition DFT's relaxation, 4 runs (4 atoms): 11 to 12 s each on 4 vCPUs (AMD EPYC), summing to 47 s.", "VASP, optB86b-vdW relaxation in a fixed cell for the elastic constants, 4 runs (4 atoms, 1,352 k-points): from 57 s (3 steps) to 5.7 min (2 steps) on 16 vCPUs (AMD EPYC), summing to 13 min.", "Together these used 3.5 vCPU-hours."]}}